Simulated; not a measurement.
{"formula": "K2Zr(NH2)6", "space_group": "R-3c", "property": "electronic permittivity and Born charges", "method": {"name": "HSE06 perturbation theory, with the ions held, on the structure from r²SCAN", "program": "dft", "known_error": "In our tests of HSE06 on 19 crystals without moments, the electronic permittivity was typically 2% from the measured one, and at worst 35% too low, but no tested crystal was molecular or hydrogen-bonded."}, "notes": ["The indices and the reflectance, at normal incidence, hold well below the gap and above the vibrations, and the polarisability is by Clausius and Mossotti's relation. A single permittivity is a mean over directions, and the single index and the reflectance follow from the mean electronic permittivity. The principal indices are listed lowest first, and the birefringence is their spread.", "Tensors have x along a and y in the plane of a and b, and a Born tensor is that of the atom at its site's listed position, with a row for each direction of the field. An element's sites are numbered in the structure's order.", "The structure's stability wasn't tested in HSE06.", "The remaining notes are on the crystal's structure and ground state.", "The gap in r²SCAN is typically 20 to 30% too narrow, by our tests."], "values": {"electronic_permittivity": 3.06, "refractive_index": 1.75, "principal_refractive_indices": [1.738, 1.738, 1.774], "birefringence": 0.036, "reflectance_below_the_gap": 0.074, "electronic_polarisability_Å3_per_formula_unit": 19.4, "electronic_permittivity_tensor": [[3.02, 0, 0], [0, 3.02, 0], [0, 0, 3.15]], "born_charges_e": [{"site": "K", "mean": 1.19, "tensor": [[1.19, -0.03, 0], [0.03, 1.19, 0], [0, 0, 1.21]]}, {"site": "Zr", "mean": 4.45, "tensor": [[4.25, 0, 0], [0, 4.25, 0], [0, 0, 4.84]]}, {"site": "N", "mean": -1.58, "tensor": [[-1.55, -0.26, -0.31], [-0.15, -1.44, -0.58], [-0.18, -0.57, -1.76]]}, {"site": "H1", "mean": 0.21, "tensor": [[0.17, 0.07, -0.04], [0.02, 0.24, -0.09], [-0.05, -0.12, 0.21]]}, {"site": "H2", "mean": 0.24, "tensor": [[0.19, -0.09, -0.05], [-0.06, 0.19, 0.04], [-0.12, -0.02, 0.34]]}]}, "structure": {"cell": {"a": 6.521, "c": 32.473}, "sites": [["K", "12c", 0, 0, 0.1312], ["Zr", "6a", 0, 0, 0.25], ["N", "36f", 0.0198, 0.4677, 0.377], ["H", "36f", 0.0155, 0.2142, 0.0504], ["H", "36f", 0.0214, 0.4538, 0.6461]], "relaxed_in": "r²SCAN", "starting_structure": "a calculated one from the Materials Project"}, "ground_state": {"method": "r²SCAN", "program": "dft", "energy_above_hull_meV_per_atom": 0, "magnetic_order": "none"}, "run_times": {"this_property": ["HSE06 single point (42 atoms, 16 k-points): 16 s on 16 vCPUs (Intel Xeon).", "HSE06 DFPT permittivity and Born charges with their ground state (42 atoms, 16 k-points, further k-points of its own for the field's response): 79 s on 32 vCPUs (Intel Xeon).", "Together these used 46 vCPU-minutes."]}}